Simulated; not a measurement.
{"formula": "Bi2CuTiO6", "space_group": "P2_1/c", "property": "refractive index and optical absorption", "method": {"name": "r²SCAN by independent particles, moved to HSE06's gap, without excitons, local fields, phonons or spin–orbit coupling", "program": "dft", "known_error": "We have no test on magnets, and in our tests on 54 other crystals with direct gaps over 1.2 eV, it missed the refractive index measured below the gap by 3% on average."}, "notes": ["The onsets share the error of HSE06's gap. In our tests on nine magnetic oxides of copper, HSE06's gap was always wider than the measured one, by 1.4 eV on average.", "The remaining notes are on the crystal's structure and ground state.", "r²SCAN binds monovalent Cu in oxides too weakly against divalent Cu and the metal, by about 0.1 eV for each Cu atom in our test against measurement. So it makes Cu₂O unstable against CuO and Cu, though the real one is stable.", "r²SCAN can choose the wrong magnetic order, or give one to a crystal that really has none."], "caution": "Some of these results are doubtful; see the notes after them.", "values": {"refractive_index_at_long_wavelengths": 2.49, "electronic_permittivity": 6.19, "refractive_index_at_589_nm": 2.61, "refractive_index_at_589_nm_by_polarisation": {"nearly perpendicular to the ab plane": 2.52, "along b": 2.63, "at 8° from a": 2.68}, "birefringence_at_long_wavelengths": 0.113, "birefringence_at_589_nm": 0.153, "abbe_number": 14, "onset_of_direct_absorption_at_1_per_μm_eV": 3.05, "onset_above_band_gap_eV": 0.12, "onset_of_direct_absorption_at_10_per_μm_eV": 3.24, "direct_absorption_at_589_nm_per_μm": 0, "efficiency_of_an_ideal_solar_cell_0.5_μm_thick_by_direct_absorption_percent": 3.9}, "structure": {"cell": {"a": 5.309, "b": 5.496, "c": 9.838, "beta": 121.1}, "sites": [["Bi", "4e", 0.2192, 0.0474, 0.7391], ["Cu", "2a", 0, 0, 0], ["Ti", "2d", 0.5, 0, 0.5], ["O", "4e", 0.1579, 0.2044, 0.4568], ["O", "4e", 0.2345, 0.7116, 0.4371], ["O", "4e", 0.3893, 0.0433, 0.2794]], "relaxed_in": "r²SCAN", "starting_structure": "a calculated one from the Alexandria database"}, "ground_state": {"method": "r²SCAN", "program": "dft", "energy_above_hull_meV_per_atom": 88, "magnetic_order": "antiferromagnetic"}, "notes_on_the_results": {"notes": ["Every transition is moved up by 1.63 eV, which makes the least direct gap 2.97 eV, as in HSE06. The band gap in HSE06 is 2.93 eV, and without phonons nothing is absorbed between the two.", "The transition across r²SCAN's least direct gap is forbidden or nearly so: its Kane energy 2|p|²/m is under 0.01 eV. The first transition at that point whose mean Kane energy is 1 eV or more lies 1.67 eV higher.", "The polarisations' onsets lie close together: their spread, from where one reaches 1 per μm to where all do, is 0.05 eV.", "Up to 10 eV, the mean ε₂, smoothed by 0.1 eV, has peaks of 2.3 at 3.4 eV, 7.4 at 5.1 eV and 8.7 at 7.1 eV.", "Sunlight (AM1.5G) offers 2.3 mA/cm² above the band gap of 2.93 eV, of which a film 500 nm thick on a mirror, with no reflection at its front, absorbs 1.6. With only the radiative loss of a perfect absorber with that gap, a film's efficiency would be 3.9%. That is as uncertain as the absorption near the edge.", "The shift exceeds the gap that it corrects, so the strength of the absorption near the edge is uncertain. Where that absorption is strong, the index is uncertain too, even at long wavelengths. In a magnet one shift for all transitions is crude, and those within an ion's own shell, which colour many such crystals, are missing. If p, d or f levels of Bi form a band edge, spin–orbit coupling mixes them, which can brighten a weak or forbidden transition, though not one that parity forbids.", "The remaining notes are on the crystal's structure and ground state.", "Without a U, the gap in r²SCAN of a compound with moments on an open d shell can be several times too narrow."]}, "run_times": {"this_property": ["HSE06 single point with band energies (40 atoms, 16 k-points, bands at 6 k-points, spin-polarised): 89 s on 32 vCPUs (AMD EPYC).", "r²SCAN single point with independent-particle optics (40 atoms, 100 k-points, 50-point k-mesh for the optics, 324 bands, k·p interpolation between the k-points, spin-polarised): 2.3 min on 16 vCPUs (AMD EPYC).", "r²SCAN single point with independent-particle optics (40 atoms, 100 k-points, 1 k-point for the optics, 70 empty bands, spin-polarised): 2.5 min on 16 vCPUs (AMD EPYC).", "Together these used 2.1 vCPU-hours."]}}